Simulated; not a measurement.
{"property": "core-level binding energies and their shifts (XPS)", "surface": "amorphous SiO₂ with 4.1 OH per nm²", "species": "What this step leaves on the surface.", "step": "Later ligand exchange, on amorphous SiO₂ with 4.1 OH per nm²: first HfI₄ binds at O–H and loses I as HI; and in this step the grafted group loses I as HI to another O–H", "equation": "O–H* + O–HfI₃* → (O)₂HfI₂* + HI", "notation": "A star marks what is bound to the surface. The atoms before a grafted atom count the surface's hydrogens that its ligands have taken, and it may be bonded to more.", "molecules": ["HfI₄, hafnium tetraiodide", "HI, hydrogen iodide"], "structure_from": "r²SCAN+rVV10 in our DFT code relaxed it, after a search with a learned potential. In that functional the step's energy is +0.60 eV, where a negative one is downhill. That doesn't show that the step occurs, and the product may have lower forms.", "series": ["Core levels after a step on several surfaces: first HfI₄ binds at X–H and loses I as HI; and in this step the grafted group loses I as HI to another X–H, changing the surface", "Core levels after a step on amorphous SiO₂ with 4.1 OH per nm²: first MI₄ binds at O–H and loses I as HI; and in this step the grafted group loses I as HI to another O–H, changing the central atom M", "Core levels after a step on amorphous SiO₂ with 4.1 OH per nm²: first HfL₄ binds at O–H and loses L as HL; and in this step the grafted group loses L as HL to another O–H, changing the ligand L"], "slab": "The slab was cut from a glass that the learned potential PET-MAD-S 1.6 quenched from the melt, and that r²SCAN+rVV10 relaxed to zero stress. Its lower part is held, and the cut bonds there are capped with H or OH. That potential chose which silanols to condense, and annealed the top, and r²SCAN+rVV10 then chose among several forms. Here its cell has 60 O, 29 Si, 10 H, Hf and 2 I in all, on 1.45 nm², which makes 0.69 of the added species per nm². This is one patch of 1.5 nm² of one glass, whose sites differ from each other and from other patches'. It has strained small rings, and hollows about 5 Å deep. The clean face is metastable, as a rearranged form of a slab of 101 atoms lies about 1.6 eV lower in r²SCAN+rVV10.", "definition": "A binding energy is the energy that takes one electron out of that atom's core shell, with the other electrons relaxed and the nuclei held, as in the main line of an X-ray photoelectron spectrum (XPS). It counts from the clean face's vacuum level, with the substrate's own lines held where they are on the clean face, as spectra are aligned in practice. A measured spectrum counts from the sample's Fermi level, and so lies several eV lower, so it's the distances between the lines here, the substrate's included, that compare with one. A shift is this line less the other, so that a positive one is a higher binding energy. Its initial-state part is the change in the depth of the shell's Kohn–Sham level without a hole, and its final-state part is the rest, which is negative where the hole is better screened. Satellites, multiplets and vibrations are left out.", "method": "Plane-wave PAW DFT in VASP 6.6.1, in r²SCAN, HSE06 and PBEsol, all on that one structure, with a cutoff of 450 eV, real-space projectors, Gaussian smearing of 0.05 eV, the Γ point, and the Coulomb kernel cut off across the vacuum. The PAW files are O, Si_GW, H, Hf_sv_GW and I. Each energy is the difference of two self-consistent total energies, with and without the hole (ΔSCF). The hole is spherical and has no spin, and the rest of the core is frozen. The runs have no spin. The electron leaves the slab. Our own classical correction turns the thin slab, with a hole in every cell, into a thick solid with one hole. It treats the hole as a charge in a layered dielectric (after Komsa and Pasquarello, Phys. Rev. Lett. 110, 095505, 2013), whose permittivity is the slab's own answer to a field in r²SCAN. With a hole the bands' fillings are held, with few or no empty bands, so VASP's warnings of too few bands and of their order are expected. The energy is minimised until a step gains under 3 meV, or for at most 16 steps (twice, if those still gain over 30), in PBEsol from the ground state's orbitals, and then in each other functional from the last one's. That aims at the state which grows out of the ground state, though where the hole pulls an empty level down, electrons can drift into it. Charges are Bader's, from critic2, and count the hole's own. They're only a rough guide to a shift, since a hole makes its atom's basin swell, and the border between two atoms of one element moves easily. So a species' gain of Bader electrons overstates what the hole draws from the slab, most of all where its atom is bonded to the surface. A bond here is a distance within about 0.4 Å of the sum of two covalent radii.", "scale": "The calculation gives only differences, so each functional is made to match one measured line of each element, which no shift depends on: Hf 4f7/2 at 14.2 eV from the Fermi level in hafnium (as given by the X-Ray Data Booklet), with HSE06 made to match r²SCAN on HfCl4 gas instead; I 3d5/2 at 627.56 eV in HI gas (as given by Beach, 1985); O 1s at 539.9 eV in H2O gas (as given by Ozaki et al., 2016); Si 2p3/2 at 107.1 eV in SiH4 gas (our estimate from the 107.3 eV that Ozaki et al., 2016 give for Si 2p, which we take for the doublet's centre). ", "known_errors": "Our lab check was on OH, water and small molecules on oxides, half of them on TiO₂. r²SCAN missed 14 measured shifts between two lines of one element in one sample by 0.30 eV on average, or 11% of their mean size (HSE06 by 0.31 eV and PBEsol by 0.29 eV), and by 1.1 at most, and had the right sign in 14 of the 14 of 0.2 eV or more. It missed 4 distances between lines of unlike elements by 0.34 eV on average, or 0.16% (HSE06 by 0.26 eV and PBEsol by 0.53 eV), and by 0.5 at most. That met our own marks. It had no case like this one, with such a species on this sort of substrate, so these values' errors may be larger. A transition metal's own line in a compound is less sure: r²SCAN missed 6 measured shifts of Ti, Cr, Fe and Co between gases by 0.45 eV on average, or 18% (HSE06 by 0.30 eV). The scale of Hf is set in a metallic crystal, and carries over to other materials less well. On such scales r²SCAN's binding energies of gases were off from measurements by -0.1 to +0.1 eV for Sn, -1.2 to -0.3 eV for Ti, -1.1 to -0.3 eV for Cr, +0.3 to +0.4 eV for Fe and +0.2 to +0.9 eV for Co (at most 0.3%), and no other element was tested. A distance between such a line and another element's has that error too, and shifts between like compounds should be surer. On the molecules by which we chose the PAW files, r²SCAN's shifts differed on average from those of all-electron PySCF, whose whole core relaxes, by 0.04 eV for Hf (2%; 3 molecules; 0.25 eV in the final-state part alone), 0.05 eV for I (1%; 3 molecules; 0.32 eV in the final-state part alone), 0.03 eV for O (2%; 8 molecules; 0.05 eV in the final-state part alone) and 0.18 eV for Si (7%; 6 molecules; 0.11 eV in the final-state part alone). In tests on a few insulators and semiconductors, a line moved by 0.03 eV on average and 0.16 at most with the holes twice as far apart, at the same coverage (21 holes, in PBEsol); by 0.03 eV on average and 0.10 at most with a thicker slab (9 holes, in PBEsol); by 0.01 eV on average and 0.08 at most with a finer k-mesh (15 holes, in PBEsol); by 0.03 eV on average and 0.13 at most with a cutoff of 600 eV and exact projectors (9 holes, in r²SCAN). Between our thin slabs of one compound, the distance of the substrate's own lines from each other varies by up to about 0.4 eV (0.7 in SrTiO₃). No shift of a surface species from a free molecule was checked against measurements, and such a one also has the error of the face's vacuum level. The lines are for this coverage, and include the field of the species in the other cells. In three PBEsol tests outside metals, a quarter of the coverage moved a line by 0.14 to 0.37 eV, or 14 to 27% of the species' change to the vacuum level. A line also depends on its structure: bonds 0.02 Å shorter moved one molecule's Hf 4f by 0.22 eV.", "substrate": {"about": "Its own lines are of a hole on one atom near the clean slab's middle, which is only 5 Å under its outermost atoms, moved by their initial-state shifts to the mean of that element's atoms there.", "binding_energy_eV": {"Si 2p3/2": {"r²SCAN": 108.86, "HSE06": 108.91, "PBEsol": 108.59}, "O 1s": {"r²SCAN": 538.2, "HSE06": 538.17, "PBEsol": 538.16}}, "standard_deviation_of_those_atoms'_levels_in_r²SCAN_eV": {"Si": 0.18, "O": 0.16}, "electronic_permittivity_in_the_slab's_middle_in_r²SCAN": 2.3, "change_of_the_vacuum_level_from_the_clean_face's_in_r²SCAN_eV": 0.0}, "lines": [{"line": "Hf 4f7/2", "atom": "Hf1", "which_is": "Hf in HfI2, bonded to 2 I, and to 2 O of the surface", "atoms_like_it_with_itself": 1, "bond_lengths_ang": {"I": [2.69, 2.71], "surface O": [1.89, 1.92]}, "height_over_the_clean_face's_outermost_heavy_atom_ang": 0.4, "binding_energy_eV": {"r²SCAN": 22.9, "HSE06": 22.93, "PBEsol": 22.53}, "shifts": [{"from": "free HfI4's Hf bonded to 4 I", "eV": {"r²SCAN": -0.39, "HSE06": -0.4, "PBEsol": -0.43}, "initial-state_part_in_r²SCAN_eV": -0.37, "final-state_part_in_r²SCAN_eV": -0.02}], "in_r²SCAN": {"bader_charge_without_and_with_the_hole_e": [2.32, 2.26], "species'_gain_of_bader_electrons_with_the_hole": 0.37, "correction_for_the_hole's_images_already_included_eV": 2.44}}, {"line": "I 3d5/2", "atom": "I2", "which_is": "I in HfI2, bonded to Hf", "atoms_like_it_with_itself": 2, "bond_lengths_ang": {"Hf": [2.69]}, "height_over_the_clean_face's_outermost_heavy_atom_ang": 3.0, "binding_energy_eV": {"r²SCAN": 625.83, "HSE06": 625.89, "PBEsol": 625.82}, "shifts": [{"from": "free HfI4's I bonded to Hf", "eV": {"r²SCAN": -0.47, "HSE06": -0.45, "PBEsol": -0.5}, "initial-state_part_in_r²SCAN_eV": -0.16, "final-state_part_in_r²SCAN_eV": -0.31}], "in_r²SCAN": {"bader_charge_without_and_with_the_hole_e": [-0.54, 0.17], "species'_gain_of_bader_electrons_with_the_hole": 0.16, "range_of_the_like_atoms'_initial-state_shifts_from_this_one_eV": [0.0, 0.15], "correction_for_the_hole's_images_already_included_eV": 2.58}}, {"line": "O 1s", "atom": "O3", "which_is": "surface O bonded to Si, and to Hf of the species", "atoms_like_it_with_itself": 2, "bond_lengths_ang": {"Si": [1.62], "species Hf": [1.89]}, "height_over_the_clean_face's_outermost_heavy_atom_ang": -0.5, "binding_energy_eV": {"r²SCAN": 537.46, "HSE06": 537.46, "PBEsol": 537.48}, "shifts": [{"from": "the substrate's own line", "eV": {"r²SCAN": -0.75, "HSE06": -0.71, "PBEsol": -0.68}, "initial-state_part_in_r²SCAN_eV": -0.09, "final-state_part_in_r²SCAN_eV": -0.66}], "in_r²SCAN": {"bader_charge_without_and_with_the_hole_e": [-1.4, -0.81], "range_of_the_like_atoms'_initial-state_shifts_from_this_one_eV": [0.0, 0.12], "correction_for_the_hole's_images_already_included_eV": 2.36}}], "agreement_of_the_functionals": {"shifts_whose_sign_they_agree_on": 3, "shifts_whose_sign_they_disagree_on": 0, "their_mean_span": "0.05 eV, or 9% of the shifts' mean size"}, "clean_face's_top_atoms'_binding_energies_in_r²SCAN_eV": ["O bonded to H and Si, 0.0 Å deep: 537.80", "O bonded to H and Si, 0.4 Å deep: 538.92", "O bonded to 2 Si, 2.8 Å deep: 538.15"], "structure": {"about": "In Å, with z along the outward normal. The atoms with lines are numbered, and the rest of the species and the slab's nearest atoms follow.", "cell_ang": [[12.048, 0.0, 0.0], [-0.184, 12.041, 0.0], [0.0, 0.0, 24.0]], "atoms": ["Hf1 0.00 0.00 0.00", "I2 0.03 0.34 2.67", "O3 0.96 1.39 -0.86", "I -2.47 -0.07 -1.10", "Si 2.06 2.01 -1.87", "O 0.88 -1.63 -0.48", "O 3.51 1.47 -1.41", "O 1.70 1.49 -3.38", "O 2.15 3.62 -1.81", "H 1.38 4.21 -1.80", "H -5.38 0.49 -0.51", "Si 1.00 -2.65 -1.73", "O -4.62 -0.01 -3.97"]}, "run_times": ["the ground state of a slab in VASP, in PBEsol and then r²SCAN and then HSE06, with its answer to a field (102 atoms): 815 s on 16 vCPUs (AMD EPYC).", "a core hole of a slab in VASP, in PBEsol and then r²SCAN and then HSE06, 3 runs (102 atoms): 576 to 1,124 s each on 16 vCPUs (AMD EPYC, Intel Xeon)."]}